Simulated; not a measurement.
{"formula": "Si3N4", "space_group": "P6_3/m", "property": "point defect", "of": {"defect": "interstitial Ta"}, "method": {"name": "HSE06 supercell at one k-point, with the atoms relaxed from where r²SCAN left them after a search in PBEsol, and corrected for its size, with r²SCAN's changes of energy in a larger supercell of 168 atoms", "program": "VASP 6.6.1, with our DFT code for the band gap and the permittivities, and pydefect 0.10.1 for the correction", "known_error": "Twelve levels of V to Ni in five semiconductors, none an oxide or halide, lay 0.2 eV too near the valence band on average and up to 0.75; those tests had no larger supercell, no relaxation in the hybrid and no 4d or 5d guest. This method failed a later check on impurities of many sorts, though it would have passed without the cases in Ge. It missed 11 of 52 measured levels, and we allowed at most a fifth. With each missed one put at a band edge, it was off by 17% of the gap on average, and a guess of mid-gap by 24%. That leaves out 54 more, which it hadn't settled or hadn't been run for. Of the 33 in hosts other than Ge it missed 2, and was off by 9%, against that guess's 24%."}, "notes": ["VASP then relaxed the perfect cell and nine of the defect's structures in HSE06, on the same lattice. The perfect cell's atoms hardly moved. The valence-band top is the perfect cell's highest level, moved by r²SCAN's step from its k-point to the true top, and the gap of 5.8 eV is HSE06's by our DFT code.", "Where Ta has a partly filled d or f shell, its levels are less sure, since its starting structures and spins come from semilocal functionals, and a hybrid too can misplace such a shell.", "Each charge's spin was chosen at a k-point that splits degenerate levels, and in PBEsol unless another came close there, so a higher one may be the true one. Only its likeliest places were calculated, so a lower one may have been missed. Only the nearest neighbours are listed, so longer bonds may be left out.", "Spin–orbit coupling is left out, though it is strong in the 5d shell of Ta, so any level or spin that involves that shell is less sure.", "The remaining notes are on the crystal's structure and ground state.", "The gap in r²SCAN is typically 20 to 30% too narrow, by our tests."], "caution": "Some of these results are doubtful; see the notes after them.", "values": {"host_band_gap_eV": 5.77, "stable_charges": [3, 2, 1, 0, -1], "transition_levels": [{"charges": "+3/+2", "above_valence_band_eV": 0.65, "below_conduction_band_eV": 5.12}, {"charges": "+2/+1", "above_valence_band_eV": 3.1, "below_conduction_band_eV": 2.67}, {"charges": "+1/0", "above_valence_band_eV": 3.73, "below_conduction_band_eV": 2.03}, {"charges": "0/-1", "above_valence_band_eV": 5.23, "below_conduction_band_eV": 0.54}], "capture_of_a_carrier": {"charge_before": 1, "captures": "hole", "zero_phonon_line_eV": 3.1, "relaxation_energy_eV": 0.65, "mean_phonon_energy_meV": 84, "huang_rhys_factor": null, "classical_barrier_to_nonradiative_capture_eV": 2.32, "emission_peak_if_radiative_eV": 2.45, "emission_width_at_300_K_eV": 0.57}}, "structure": {"cell": {"a": 7.606, "c": 2.906}, "sites": [["Si", "6h", 0.1755, 0.4061, 0.25], ["N", "2c", "1/3", "2/3", 0.25], ["N", "6h", 0.3303, 0.2991, 0.25]], "relaxed_in": "r²SCAN", "starting_structure": "a measured one from the Crystallography Open Database"}, "ground_state": {"method": "r²SCAN", "program": "our DFT code", "energy_above_hull_meV_per_atom": 0, "magnetic_order": "none"}, "notes_on_the_results": {"notes": ["Charges from +5 to −3 were calculated, in a supercell of 84 atoms whose images lie 9.6 Å apart. There, at one mean-value k-point, away from Γ, VASP relaxed 26 defect structures with PBEsol, and then, with r²SCAN, the best at each charge that the defect held. A relaxation stops, often at its first step in the second functional, once it is predicted to gain under 4 meV more in the first or 8 meV in the second, and that gain is counted. One that runs out of steps may have up to 50 meV left. The size correction (after Kumagai and Oba) uses a static permittivity of 7.7.", "With r²SCAN, VASP also relaxed the states that are stable or nearly so in a larger supercell, of 168 atoms whose images lie 13.2 Å apart, and corrected them likewise. That changed their energies by 0.00 eV at +4, +0.12 eV at +3, +0.09 eV at +2, +0.01 eV at +1, 0.00 eV at 0 and 0.00 eV at −1. HSE06 wasn't run in that cell, and its energies at those charges are given the same changes. A still larger cell might move a level by up to as much again, either way.", "As the Fermi level rises through the gap, the defect's charge goes from +3 to +2, then +1, then 0, then −1. (+3/+2) lies 0.65 eV above the valence-band top and 5.12 eV below the conduction-band bottom. (+2/+1) lies 3.10 eV above the valence-band top and 2.67 eV below the conduction-band bottom. (+1/0) lies 3.73 eV above the valence-band top and 2.03 eV below the conduction-band bottom. (0/−1) lies 5.23 eV above the valence-band top and 0.54 eV below the conduction-band bottom.", "Counting from the valence-band top, the study from r²SCAN's energies, in the same gap, has (+4/+3) at 0.01 eV; (+3/+2) at 0.71 eV; (+2/+1) at 3.12 eV; (+1/0) at 3.69 eV; (0/−1) at 5.19 eV.", "At a charge of +3, with two unpaired electrons and 91% of the atoms' spin on one Ta, it has 6 N at 2.34 Å. At a charge of +2, with three unpaired electrons and 89% of the atoms' spin on one Ta, it has 6 N at 2.37 Å and 6 Si at 2.85 Å. At a charge of +1, with two unpaired electrons and 89% of the atoms' spin on one Ta, it has 6 N at 2.40 Å and 6 Si at 2.77 to 2.83 Å. At a charge of 0, with one unpaired electron and 91% of the atoms' spin on one Ta, it has 6 N at 2.43 Å and 6 Si at 2.76 Å. At a charge of −1, it has 6 N at 2.46 Å and 6 Si at 2.75 Å.", "The defect's own relaxation in HSE06 gained 0.03 eV at +5, 0.02 eV at +4, 0.02 eV at +3, 0.01 eV at +2, 0.01 eV at +1, 0.01 eV at 0, 0.01 eV at −1, 0.01 eV at −2 and 0.01 eV at −3.", "At a charge of +1 the defect can capture a hole from the valence-band top, which frees 3.10 eV. The atoms then move, by 18.7 amu^½ Å in mass-weighted distance, and give 0.65 eV to phonons, so the emission peaks at 2.45 eV. Of that relaxation, 0.26 eV is the correction for the cell's size, mostly for the ions' polarisation beyond it. The motion and its forces are only those within the cell. By the forces that set off that motion, the phonons' mean energy is 84 meV, and so the Huang–Rhys factor is 7.7. That makes the band 0.55 eV wide at half its height in the cold, and 0.57 eV at 300 K. The two states' parabolas cross 2.3 eV up, which is the classical barrier to capture without light. Any error in HSE06's gap passes into these energies. Stiff modes rule the phonons' mean energy, and far softer ones the atoms' motion, so that Huang–Rhys factor can't be trusted. This isn't the light of a transition within Ta's own d or f shells, which wasn't calculated. In our one test, HSE06 put the emission of C in GaN 0.6 eV too low.", "HSE06 often makes so wide a gap too narrow, by a few tenths of an eV or, in the widest, by over 2 eV, so levels may lie further from one edge or both than is given, and one just inside the true gap may be missed.", "The functionals r²SCAN, HSE06 and DD-RSH-CAM agree that this defect can turn positive (a donor level) or negative (an acceptor level), but not on its charges: in r²SCAN and DD-RSH-CAM it is stable at a charge of +4, +3, +2, +1, 0 and −1; in HSE06 at +3, +2, +1, 0 and −1. A level counts here however deep it is, and needn't dope the crystal. Of the levels that can be compared, (+3/+2) differs most: r²SCAN, HSE06 and DD-RSH-CAM put it 12%, 11% and 18% of the way up their gaps, and differ by 7% of the gap. These results aren't independent: each hybrid starts from r²SCAN's structures and spins and tries no other charge, and r²SCAN takes HSE06's band edges.", "Across a series of dopants between the atoms in this crystal, r²SCAN, HSE06 and DD-RSH-CAM mostly agree on the trend of the levels that all three give as values. Among 9 dopants, 57 pairs of those levels have the same charges and lie at least 5% of the gap apart in some functional, and all three put 56 of these pairs in the same order. That leaves out any level that one of them doesn't settle, on which they may agree less. On whether a dopant can turn positive, negative, both or neither anywhere in the gap, they agree for 9 of the 9 whose stable charges all three give."]}, "run_times": {"this_property": ["Our DFT code, r²SCAN single point (14 atoms, 72 k-points): 5 s on 4 vCPUs (AMD EPYC).", "Our DFT code, HSE06 single point with band energies (14 atoms, 63 k-points, bands at 6 k-points): 34 s on 16 vCPUs (AMD EPYC).", "Our DFT code, r²SCAN single point with band energies (14 atoms, 160 k-points, bands at 4 k-points): 6 s on 4 vCPUs (AMD EPYC).", "Our DFT code, r²SCAN DFPT Γ-point phonons, permittivity and Born charges with their ground state (14 atoms, 72 k-points, further k-points of its own for the field's response): 18 s on 16 vCPUs (AMD EPYC).", "pydefect, finite-size charge corrections, 48 runs: 2 to 4 s each on 4 vCPUs, summing to 2.3 min.", "Its runs, timed or not, include those on the perfect crystal, and the semilocal search for the defect's structures."]}}